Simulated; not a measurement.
{"material": "amorphous SiO₂/largely crystalline HfO₂ with an oxide layer of 75% Be and 25% Mg", "family": "dipole layers between amorphous silica and largely crystalline hafnia", "design": {"dopant": "Be", "codopant": "Mg", "share": 25}, "added_cations_1e14_per_cm2": {"Be": 5.44, "Mg": 1.81}, "method": "Learned potentials made this structure. NEP89 quenched the two films, and PET-MAD relaxed them, and then, with every mass set to 25 u, melted the middle of the stack at 5000 K, held it at 3200 K for 4.5 ps, cooled it to 1400 K in 9 ps and then to 100 K, and relaxed it. r²SCAN at 500 eV (PAW, Γ point, dipole correction) then relaxed it for up to 12 steps, towards 0.12 eV/Å. Atoms tagged 0 stayed where the potentials put them, and those tagged 2 moved as one body. The undoped stacks' and crystalline oxides' values were calculated beforehand in the DFT code, with the same PAW files. A threshold shift is the vacuum step of a blank, which is the same stack with a layer of HfO₂, less this stack's.", "check_against_measurements": "This method missed its check: for six elements, differences between mean shifts were 0.32 V off, where 0.25 was allowed and predicting no change gives 0.44. That supports a large change's direction, and not its size. The other quantities are unchecked. No measured shift was compared for Be.", "limits": "There is no silicon channel, gate metal or fixed charge, and the layer was put at the interface by hand. The potentials have no explicit long-range electrostatics. PET-MAD's energies favour large dipoles more than r²SCAN's do, so it probably exaggerates differences between layers. The slab's free faces can set its gap. The melt's height is fixed by an assumed volume for each oxide, which the added thickness mostly repeats.", "note": "This is one small glass. Its step scatters from glass to glass by 0.6 to 1.2 V, depending on the layer, so only the mean of many is a prediction. A state's shares are as the DFT code divides it among the atoms, and another division would give other shares.", "zero_of_the_shifts": "The blank only adds HfO₂ to HfO₂, which should shift nothing, yet its vacuum step lies 0.26 ± 0.05 V from that of the stack with no layer, for an unknown cause. So the zero of these shifts is unsure by about that much, and those from the blank were mostly more negative than the measured ones.", "threshold_shift_of_all_cells_V": {"mean": 0.016, "standard_error": 0.08, "cells": 127, "mean_from_the_stack_with_no_layer": 0.277}, "r2SCAN": {"vacuum_step_hafnia_less_silica_eV": -0.619, "slab_gap_eV": 3.412, "highest_filled_state_shares": {"Si": 0.04, "O": 0.95, "Hf": 0.0, "Mg": 0.01, "Be": 0.0}, "lowest_empty_state_shares": {"Si": 0.0, "O": 0.45, "Hf": 0.54, "Mg": 0.0, "Be": 0.0}, "threshold_shift_V": 0.222, "largest_force_left_eV_per_angstrom": 0.067, "dopants": {"Be": {"effective_coordination_number": 3.5, "oxygen_bond_angstrom": 1.616, "share_of_its_oxygens_on_Si": 0.48, "share_of_its_oxygens_on_Hf": 0.86}, "Mg": {"effective_coordination_number": 4.23, "oxygen_bond_angstrom": 2.004, "share_of_its_oxygens_on_Si": 0.67, "share_of_its_oxygens_on_Hf": 0.56}}, "Si_O_Si_bridges": 40, "oxygens_on_one_Si": 16, "O_O_bonds": 0}, "structure_from_the_learned_potentials": {"cell_angstrom": [10.5, 10.5, 29.0], "elements": "Si O O Si Si Si Si O O Si Si O Si O O O O O O Si O O Si O O O O Si O Si O Si O O O O O O Si O O O Si O Si O Si Si O Si O Si Si O O Si O O O O O O O Si O Si O O O O O O O O O O Hf O O O O O O Hf Hf O Hf Hf Hf Hf O Hf O O Hf Hf Hf O O O O O O Hf Hf O O O O O O O Hf O O Hf O O O O O Hf O Hf O O O O O O O Hf O Hf O Hf Hf O O O Hf O Hf Hf Mg Be O Be O Mg O Be O Be Be O O O O Be", "tags": "1110011111001010100011011001101010001010101110000111001010011011011101011112112112111111121112112111212211211121221112212111221212211211211122111111111111111111", "positions_angstrom": [[1.237, 9.619, 12.224], [4.697, 4.478, 10.842], [1.952, 8.342, 11.516], [3.596, 3.694, 6.809], [5.059, 10.08, 8.628], [8.963, 3.502, 12.177], [8.718, 4.654, 15.235], [9.629, 8.175, 14.216], [9.34, 0.264, 14.753], [1.631, 6.842, 12.118], [6.963, 6.134, 8.396], [6.933, 4.547, 8.686], [9.513, 7.964, 12.636], [4.485, 0.013, 5.418], [4.597, 9.726, 15.104], [4.47, 0.942, 7.932], [4.347, 0.248, 12.456], [0.477, 1.61, 8.075], [4.698, 9.013, 7.481], [1.615, 8.083, 7.267], [2.312, 6.808, 13.566], [10.242, 5.77, 9.553], [4.222, 6.594, 6.761], [3.43, 2.198, 10.649], [7.982, 3.866, 10.904], [10.227, 4.294, 7.418], [6.672, 10.283, 8.795], [5.458, 9.908, 11.518], [4.246, 4.637, 13.38], [5.058, 1.201, 6.415], [6.768, 0.979, 14.366], [3.952, 9.093, 6.017], [9.922, 0.054, 9.836], [4.401, 7.62, 5.481], [2.312, 8.982, 6.058], [0.42, 6.954, 7.195], [1.91, 5.606, 11.121], [8.428, 6.353, 7.693], [4.416, 3.24, 9.846], [5.656, 6.439, 7.504], [10.099, 9.414, 12.09], [4.059, 3.789, 8.356], [3.147, 1.34, 11.972], [1.776, 0.524, 11.679], [7.236, 3.266, 9.583], [4.502, 2.638, 5.964], [7.608, 0.792, 7.896], [0.862, 3.185, 7.893], [8.03, 2.126, 8.767], [6.674, 7.11, 11.455], [1.519, 9.528, 13.833], [0.704, 4.757, 10.413], [9.959, 5.845, 7.934], [2.048, 3.235, 6.792], [8.073, 7.723, 12.03], [10.395, 0.1, 8.329], [6.811, 6.926, 9.839], [1.39, 3.783, 9.319], [3.802, 5.15, 6.16], [4.578, 9.873, 10.133], [6.819, 0.253, 11.736], [8.996, 0.065, 7.467], [3.101, 2.114, 13.4], [5.409, 4.385, 12.322], [0.916, 9.347, 8.068], [7.847, 0.194, 15.318], [5.845, 2.473, 9.833], [5.63, 8.32, 11.846], [6.688, 1.162, 6.58], [10.432, 3.891, 11.575], [2.917, 7.122, 7.676], [6.07, 2.944, 12.713], [7.407, 9.051, 15.375], [7.972, 0.872, 16.863], [1.286, 0.846, 19.451], [6.702, 0.288, 23.582], [4.622, 1.105, 14.696], [2.34, 2.56, 17.524], [8.632, 6.064, 21.942], [0.964, 3.872, 19.192], [0.295, 0.455, 16.978], [9.896, 4.024, 21.2], [9.519, 8.35, 16.679], [3.342, 5.506, 14.835], [2.1, 7.285, 17.944], [4.109, 7.757, 17.538], [4.238, 3.48, 17.473], [4.681, 8.735, 19.128], [0.11, 2.371, 20.225], [5.23, 5.864, 22.451], [1.02, 8.477, 19.07], [5.521, 2.402, 20.723], [4.485, 7.207, 14.926], [3.542, 9.456, 22.41], [7.132, 0.038, 18.814], [10.315, 5.915, 20.559], [7.569, 7.642, 21.236], [4.093, 2.694, 19.378], [8.627, 1.939, 12.432], [2.647, 1.044, 15.549], [6.614, 4.866, 23.425], [7.327, 4.194, 16.021], [0.334, 7.565, 21.706], [5.462, 9.907, 22.391], [2.176, 0.561, 17.623], [9.029, 7.492, 19.697], [7.376, 2.731, 21.492], [6.273, 6.038, 20.596], [3.608, 10.402, 19.358], [2.176, 3.786, 15.324], [1.954, 2.527, 21.326], [1.995, 8.948, 16.524], [2.706, 0.599, 21.154], [6.028, 7.935, 22.562], [9.058, 10.167, 18.904], [8.887, 6.796, 17.771], [6.014, 4.404, 18.256], [6.348, 0.32, 20.774], [4.588, 4.151, 21.428], [4.757, 4.966, 16.196], [3.476, 6.596, 22.954], [2.766, 4.114, 20.253], [3.426, 7.505, 20.026], [5.623, 8.246, 16.137], [8.511, 9.322, 21.853], [9.855, 0.856, 21.297], [9.43, 2.224, 18.535], [8.867, 2.451, 23.531], [6.577, 8.627, 19.723], [1.803, 5.69, 20.919], [4.422, 1.342, 21.978], [1.18, 4.332, 17.169], [5.028, 2.084, 16.334], [8.144, 0.98, 22.412], [1.835, 6.112, 16.285], [10.241, 9.327, 20.469], [8.268, 4.107, 22.627], [8.263, 4.992, 18.843], [6.69, 2.019, 18.93], [0.227, 6.051, 18.261], [2.426, 7.723, 21.709], [1.421, 9.654, 21.458], [7.863, 3.236, 17.8], [0.247, 9.527, 15.501], [8.8, 0.326, 11.269], [8.664, 7.841, 15.353], [8.789, 6.235, 15.576], [2.328, 2.361, 14.78], [2.99, 5.045, 18.36], [3.04, 8.541, 14.645], [0.001, 6.773, 12.242], [6.189, 5.278, 16.764], [6.362, 5.751, 12.273], [7.03, 1.658, 12.8], [9.506, 0.776, 17.794], [5.767, 9.75, 17.606], [9.793, 3.946, 16.285], [8.81, 4.273, 13.652], [6.806, 6.766, 17.13], [6.728, 5.284, 19.334]]}, "structure_after_r2SCAN": {"cell_angstrom": [10.5, 10.5, 29.0], "elements": "Si O O Si Si Si Si O O Si Si O Si O O O O O O Si O O Si O O O O Si O Si O Si O O O O O O Si O O O Si O Si O Si Si O Si O Si Si O O Si O O O O O O O Si O Si O O O O O O O O O O Hf O O O O O O Hf Hf O Hf Hf Hf Hf O Hf O O Hf Hf Hf O O O O O O Hf Hf O O O O O O O Hf O O Hf O O O O O Hf O Hf O O O O O O O Hf O Hf O Hf Hf O O O Hf O Hf Hf Mg Be O Be O Mg O Be O Be Be O O O O Be", "tags": "1110011111001010100011011001101010001010101110000111001010011011011101011112112112111111121112112111212211211121221112212111221212211211211122111111111111111111", "positions_angstrom": [[1.125, 9.616, 12.145], [4.648, 4.464, 10.813], [1.847, 8.338, 11.439], [3.596, 3.694, 6.809], [5.059, 10.08, 8.628], [8.904, 3.467, 12.142], [8.547, 4.622, 15.165], [9.548, 8.11, 14.163], [9.191, 0.199, 14.657], [1.529, 6.848, 12.06], [6.963, 6.134, 8.396], [6.933, 4.547, 8.686], [9.419, 7.94, 12.582], [4.485, 0.013, 5.418], [4.478, 9.694, 15.043], [4.47, 0.942, 7.932], [4.246, 0.216, 12.418], [0.477, 1.61, 8.075], [4.698, 9.013, 7.481], [1.615, 8.083, 7.267], [2.166, 6.823, 13.522], [10.216, 5.751, 9.55], [4.222, 6.594, 6.761], [3.399, 2.165, 10.607], [7.934, 3.873, 10.889], [10.227, 4.294, 7.418], [6.672, 10.283, 8.795], [5.374, 9.872, 11.511], [4.109, 4.616, 13.322], [5.058, 1.201, 6.415], [6.63, 0.93, 14.297], [3.952, 9.093, 6.017], [9.911, 0.062, 9.832], [4.401, 7.62, 5.481], [2.312, 8.982, 6.058], [0.42, 6.954, 7.195], [1.863, 5.588, 11.117], [8.428, 6.353, 7.693], [4.393, 3.216, 9.834], [5.656, 6.439, 7.504], [9.988, 9.393, 12.039], [4.059, 3.789, 8.356], [3.058, 1.313, 11.918], [1.691, 0.51, 11.595], [7.212, 3.261, 9.57], [4.502, 2.638, 5.964], [7.608, 0.792, 7.896], [0.862, 3.185, 7.893], [8.03, 2.126, 8.767], [6.58, 7.08, 11.449], [1.401, 9.533, 13.753], [0.667, 4.731, 10.41], [9.959, 5.845, 7.934], [2.048, 3.235, 6.792], [7.961, 7.709, 12.031], [10.395, 0.1, 8.329], [6.773, 6.914, 9.838], [1.39, 3.783, 9.319], [3.802, 5.15, 6.16], [4.536, 9.847, 10.107], [6.728, 0.222, 11.712], [8.996, 0.065, 7.467], [2.974, 2.086, 13.342], [5.314, 4.365, 12.311], [0.916, 9.347, 8.068], [7.704, 0.12, 15.228], [5.828, 2.46, 9.82], [5.524, 8.282, 11.832], [6.688, 1.162, 6.58], [10.386, 3.85, 11.554], [2.917, 7.122, 7.676], [5.973, 2.926, 12.69], [7.268, 8.979, 15.268], [7.802, 0.791, 16.77], [1.083, 0.78, 19.369], [6.49, 0.216, 23.484], [4.492, 1.069, 14.638], [2.145, 2.506, 17.46], [8.42, 5.993, 21.844], [0.754, 3.807, 19.103], [0.113, 0.41, 16.894], [9.684, 3.952, 21.103], [9.364, 8.3, 16.6], [3.181, 5.486, 14.763], [1.917, 7.218, 17.866], [3.933, 7.686, 17.431], [4.037, 3.439, 17.375], [4.487, 8.66, 19.019], [-0.104, 2.302, 20.126], [5.018, 5.793, 22.354], [0.822, 8.4, 18.984], [5.309, 2.336, 20.625], [4.337, 7.175, 14.83], [3.33, 9.384, 22.312], [6.936, -0.024, 18.73], [10.101, 5.836, 20.463], [7.357, 7.571, 21.138], [3.898, 2.641, 19.275], [8.535, 1.91, 12.383], [2.516, 0.992, 15.485], [6.402, 4.794, 23.328], [7.142, 4.158, 15.918], [0.122, 7.494, 21.608], [5.25, 9.835, 22.294], [1.988, 0.512, 17.55], [8.825, 7.429, 19.608], [7.164, 2.659, 21.394], [6.066, 5.965, 20.485], [3.406, 10.323, 19.25], [2.071, 3.735, 15.28], [1.742, 2.456, 21.229], [1.843, 8.918, 16.456], [2.494, 0.528, 21.056], [5.816, 7.863, 22.464], [8.857, 10.105, 18.812], [8.716, 6.754, 17.683], [5.835, 4.34, 18.158], [6.136, 0.248, 20.677], [4.376, 4.08, 21.331], [4.579, 4.95, 16.133], [3.264, 6.524, 22.856], [2.558, 4.042, 20.169], [3.227, 7.445, 19.928], [5.476, 8.181, 16.048], [8.299, 9.25, 21.755], [9.643, 0.784, 21.199], [9.229, 2.162, 18.433], [8.655, 2.38, 23.433], [6.372, 8.561, 19.631], [1.591, 5.619, 20.822], [4.21, 1.27, 21.88], [0.994, 4.278, 17.092], [4.899, 2.061, 16.27], [7.932, 0.908, 22.315], [1.646, 6.065, 16.199], [10.03, 9.258, 20.382], [8.056, 4.035, 22.529], [8.085, 4.934, 18.754], [6.512, 1.956, 18.846], [0.044, 5.992, 18.168], [2.214, 7.652, 21.612], [1.209, 9.583, 21.36], [7.661, 3.164, 17.692], [0.11, 9.487, 15.424], [8.7, 0.295, 11.218], [8.535, 7.803, 15.271], [8.599, 6.204, 15.482], [2.207, 2.311, 14.726], [2.778, 4.991, 18.271], [2.909, 8.536, 14.581], [-0.102, 6.76, 12.145], [6.01, 5.223, 16.698], [6.271, 5.728, 12.277], [6.929, 1.636, 12.759], [9.303, 0.712, 17.697], [5.594, 9.676, 17.512], [9.604, 3.908, 16.217], [8.71, 4.245, 13.593], [6.633, 6.702, 17.067], [6.552, 5.233, 19.221]]}, "run_times": ["melt and quench of 2 cells with the learned potential PET-MAD, 64 runs (160 atoms): 1,995 to 9,053 s each on 4 vCPUs (AMD EPYC, Intel Xeon).", "r²SCAN relaxation, 128 runs (160 atoms): 138 to 1,126 s each on 16 vCPUs (AMD EPYC, Intel Xeon).", "HSE06 single point, 4 runs (160 atoms): 583 to 738 s each on 16 vCPUs (Intel Xeon)."]}